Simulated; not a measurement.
{"formula": "Fe5RhIr6", "space_group": "Cmmm", "property": "relaxed structure and formation energy", "method": {"name": "r²SCAN", "program": "dft", "known_error": "On magnetic metals in our tests, it missed measured formation enthalpies by 0.08 eV per atom and volumes by 2% on average. Its competing phases and elements may have used any of our builds. Put on one zero, their energies agreed within 0.13 meV per atom in nine of ten, but about one magnetic run in fifty ended in another state."}, "notes": ["A learned potential took the relaxation's first steps, and DFT finished it. No distortion of lower symmetry was looked for, except any that an order of spins or orbitals brings, so the crystal may be unstable against one.", "The values with spin–orbit coupling rest on a further run, with no atom moved and the spins started along c. All the others leave it out.", "The hull is built from a list of measured and predicted phases of these elements, in the same method. Most of those were relaxed by a learned potential and then loosely by DFT, which in a few left the potential's cell as it was.", "In our tests the cohesive energies of 22 transition metals missed by 0.4 eV per atom on average, and a compound carries its elements' errors in proportion.", "The states at the Fermi level are averaged over about 0.1 eV.", "A label such as Fe1 counts that element's sites, in the structure's order.", "The formation energy is relative to ferromagnetic bcc Fe, fcc Rh and fcc Ir.", "Our list of phases has no other structure of this formula, so none was compared.", "r²SCAN puts the magnetic metals Cr, Fe and Co too low in energy beside many of their compounds, so one that has been made can seem unstable, most of all where that element is among its competing phases. In our tests, the formation energies of CoSb, Co₂P, Zr₂Co, HfCo₂, FeGe, FeSi and Cr₃Si lay about 0.1 to 0.2 eV per atom above measured ones, but those of Pt's alloys with Cr or Fe (CrPt₃, FePt, FePt₃ and Fe₃Pt) lay about as far below.", "r²SCAN can give a metal moments that are too large, or that the real one lacks, and can choose the wrong order."], "values": {"formation_energy_eV_per_atom": -0.138, "energy_above_hull_meV_per_atom": 39, "cohesive_energy_eV_per_atom": 6.1, "band_gap_eV": 0.0, "states_at_fermi_level_per_eV_per_atom": 0.53, "unenhanced_sommerfeld_coefficient_mJ_per_K2_per_mol_of_atoms": 1.26, "density_g_per_cm3": 15.79, "volume_Å3_per_atom": 13.45, "magnetic_order": "antiferromagnetic", "kind_of_order_is_decided_in_this_method": true, "net_moment_μB_per_formula_unit": 0.0, "formation_energy_with_spin_orbit_eV_per_atom": -0.138, "band_gap_with_spin_orbit_eV": 0.0, "states_at_fermi_level_with_spin_orbit_per_eV_per_atom": 0.58, "dimensions_of_bonding": 3, "is_polar": false, "nearest_neighbours_Å": {"Fe–Ir": 2.58, "Rh–Ir": 2.66}, "neighbours": {"Fe1": "8 Ir (4 at 2.58 and 4 at 2.62 Å) and 4 Fe at 2.76 Å [cuboctahedron]", "Fe2": "8 Ir (2 at 2.59 and 6 at 2.61 Å) and 4 Fe (2 at 2.75 and 2 at 2.76 Å) [cuboctahedron]", "Fe3": "8 Ir (6 at 2.65 and 2 at 2.68 Å), 2 Rh at 2.72 Å and 2 Fe at 2.82 Å [cuboctahedron]", "Rh": "8 Ir (4 at 2.66 and 4 at 2.68 Å) and 4 Fe at 2.72 Å [cuboctahedron]", "Ir1": "6 Fe (2 at 2.58, 2 at 2.59 and 2 at 2.65 Å), 2 Rh at 2.68 Å and 4 Ir at 2.76 Å [cuboctahedron]", "Ir2": "7 Fe at 2.61 to 2.68 Å, 1 Rh at 2.66 Å and 4 Ir (2 at 2.74 and 2 at 2.76 Å) [cuboctahedron]"}, "shortest_distances_of_other_pairs_Å": {"Rh–Rh": 3.89}, "lowest_mixture_of_other_formulas": [{"formula": "FeIr", "space_group": "Pm-3m", "share_of_atoms": 0.611, "formation_energy_eV_per_atom": -0.2, "structure_is_by_analogy": true}, {"formula": "FeIr7", "space_group": "Fm-3m", "share_of_atoms": 0.222, "formation_energy_eV_per_atom": -0.071, "structure_is_from": "Alexandria"}, {"formula": "FeRh", "space_group": "Pm-3m", "share_of_atoms": 0.167, "formation_energy_eV_per_atom": -0.235, "structure_is_from": "the Materials Project"}], "energy_above_that_mixture_meV_per_atom": 39}, "structure": {"cell": {"a": 3.891, "b": 11.71, "c": 7.086}, "sites": [["Fe", "2a", 0, 0, 0], ["Fe", "4i", 0, 0.3332, 0], ["Fe", "4j", 0, 0.3373, 0.5], ["Rh", "2d", 0, 0, 0.5], ["Ir", "4l", 0, 0.5, 0.24], ["Ir", "8n", 0, 0.1675, 0.246]], "relaxed_in": "r²SCAN", "before_relaxation": {"source": "a calculated one from the Alexandria database", "space_group": "Cmmm", "cell": {"a": 3.797, "b": 11.401, "c": 7.397}, "sites": [["Fe", "2a", 0, 0, 0], ["Fe", "4i", 0, 0.333, 0], ["Fe", "4j", 0, 0.3324, 0.5], ["Rh", "2d", 0, 0, 0.5], ["Ir", "4l", 0, 0.5, 0.2425], ["Ir", "8n", 0, 0.1674, 0.2436]]}}, "run_times": {"relaxation_and_ground_state": ["The learned potential PET-OMat, first guess at the structure, which DFT may not use (12 atoms): 12 s on 4 vCPUs (Intel Xeon).", "r²SCAN single point, 16 runs (12 atoms): from 9 s (72 k-points, spin-polarised) to 58 s (225 k-points, spin-polarised, light settings) on 4 vCPUs, summing to 9.4 min.", "r²SCAN single point, 25 runs (spin-polarised): from 10 s (12 atoms, 300 k-points, light settings) to 72 s (24 atoms, 120 k-points, light settings) on 16 vCPUs, summing to 13 min.", "r²SCAN relaxation, 3 runs (spin-polarised): from 53 s (12 atoms, 240 k-points, 12 steps) to 2.1 min (24 atoms, 120 k-points, 6 steps) on 16 vCPUs (Intel Xeon), summing to 4.1 min.", "r²SCAN single point with band energies (24 atoms, 280 k-points, bands at 228 k-points, spin-polarised): 2.5 min on 16 vCPUs (Intel Xeon).", "r²SCAN single point with density of states (24 atoms, 60 k-points, 480-point k-mesh for the density of states, spin-polarised): 42 s on 16 vCPUs (Intel Xeon).", "r²SCAN+SOC single point with density of states (24 atoms, 60 k-points, 480-point k-mesh for the density of states): 4.0 min on 16 vCPUs (Intel Xeon).", "Together these used 7.1 vCPU-hours."]}}